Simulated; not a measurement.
{"material": "amorphous SiO₂/largely crystalline HfO₂ with an oxide layer of 75% V and 25% Ta", "family": "dipole layers between amorphous silica and largely crystalline hafnia", "design": {"dopant": "Ta", "codopant": "V", "share": 75}, "added_cations_1e14_per_cm2": {"Ta": 1.81, "V": 5.44}, "method": "Learned potentials made this structure. NEP89 quenched the two films, and PET-MAD relaxed them, and then, with every mass set to 25 u, melted the middle of the stack at 5000 K, held it at 3200 K for 4.5 ps, cooled it to 1400 K in 9 ps and then to 100 K, and relaxed it. r²SCAN at 500 eV (PAW, Γ point, dipole correction) then relaxed it for up to 12 steps, towards 0.12 eV/Å. Atoms tagged 0 stayed where the potentials put them, and those tagged 2 moved as one body. The undoped stacks' and crystalline oxides' values were calculated beforehand in the DFT code, with the same PAW files. A threshold shift is the vacuum step of a blank, which is the same stack with a layer of HfO₂, less this stack's.", "check_against_measurements": "This method missed its check: for six elements, differences between mean shifts were 0.32 V off, where 0.25 was allowed and predicting no change gives 0.44. That supports a large change's direction, and not its size. The other quantities are unchecked. No measured shift was compared for V.", "limits": "There is no silicon channel, gate metal or fixed charge, and the layer was put at the interface by hand. The potentials have no explicit long-range electrostatics. PET-MAD's energies favour large dipoles more than r²SCAN's do, so it probably exaggerates differences between layers. The slab's free faces can set its gap. The melt's height is fixed by an assumed volume for each oxide, which the added thickness mostly repeats.", "note": "This is one small glass. Its step scatters from glass to glass by 0.6 to 1.2 V, depending on the layer, so only the mean of many is a prediction. A state's shares are as the DFT code divides it among the atoms, and another division would give other shares.", "zero_of_the_shifts": "The blank only adds HfO₂ to HfO₂, which should shift nothing, yet its vacuum step lies 0.26 ± 0.05 V from that of the stack with no layer, for an unknown cause. So the zero of these shifts is unsure by about that much, and those from the blank were mostly more negative than the measured ones.", "threshold_shift_of_all_cells_V": {"mean": -0.383, "standard_error": 0.068, "cells": 124, "mean_from_the_stack_with_no_layer": -0.123}, "r2SCAN": {"vacuum_step_hafnia_less_silica_eV": -1.282, "slab_gap_eV": 2.034, "highest_filled_state_shares": {"O": 0.95, "Si": 0.0, "Hf": 0.05, "Ta": 0.0, "V": 0.0}, "lowest_empty_state_shares": {"O": 0.21, "Si": 0.0, "Hf": 0.03, "Ta": 0.0, "V": 0.76}, "threshold_shift_V": -0.268, "largest_force_left_eV_per_angstrom": 0.118, "dopants": {"Ta": {"effective_coordination_number": 6.12, "oxygen_bond_angstrom": 2.0, "share_of_its_oxygens_on_Si": 0.08, "share_of_its_oxygens_on_Hf": 0.77}, "V": {"effective_coordination_number": 4.04, "oxygen_bond_angstrom": 1.746, "share_of_its_oxygens_on_Si": 0.17, "share_of_its_oxygens_on_Hf": 0.58}}, "Si_O_Si_bridges": 45, "oxygens_on_one_Si": 6, "O_O_bonds": 0}, "structure_from_the_learned_potentials": {"cell_angstrom": [10.5, 10.5, 30.0], "elements": "O O Si O O O O O O O Si O O O Si Si O O Si Si O O Si Si O O Si O Si Si O Si Si Si Si Si O Si Si O Si O Si O O O O O Si O O O O O O Si O O O O O O O Si O O Si O O O O O Hf O O Hf O O O O O Hf Hf Hf O Hf O O O O Hf O O O Hf O O Hf Hf O O O O O O O Hf O O O Hf Hf Hf O O O O O O O O Hf O O O Hf Hf Hf O Hf O Hf O O Hf O O O O Hf Hf Hf O O O O O O Ta V O O V O O O V O O O O O V Ta V O O O O V O O", "tags": "0101110100101101000010010111110001110000000001010000111101111101111110002112122122111122222122111122112112122111211221212211211212222112112212211111111111111111111111111111", "positions_angstrom": [[8.918, 8.432, 8.4], [3.104, 0.328, 12.184], [9.775, 1.052, 7.166], [7.687, 9.857, 10.18], [9.698, 8.361, 11.13], [5.514, 0.464, 11.08], [4.837, 8.443, 7.998], [0.857, 6.861, 12.661], [6.283, 1.078, 8.614], [0.777, 1.049, 6.579], [5.592, 7.929, 13.125], [5.702, 6.305, 5.57], [0.624, 0.608, 11.157], [4.42, 6.82, 9.868], [7.134, 6.383, 6.442], [1.518, 0.441, 12.496], [3.78, 4.45, 5.315], [2.109, 9.531, 5.454], [1.842, 8.138, 6.295], [5.511, 2.351, 7.968], [9.375, 8.257, 13.818], [2.535, 3.349, 7.268], [4.111, 5.93, 5.965], [8.501, 3.437, 10.468], [6.579, 3.515, 7.745], [0.963, 9.486, 12.992], [0.268, 1.665, 10.016], [5.548, 4.908, 10.769], [10.485, 8.24, 12.583], [8.468, 8.418, 10.009], [4.159, 5.885, 7.589], [8.142, 3.76, 7.467], [2.794, 3.078, 8.837], [1.312, 3.136, 14.324], [3.97, 5.411, 10.583], [2.111, 5.89, 13.087], [8.94, 2.442, 6.867], [2.239, 0.499, 6.152], [9.228, 8.556, 6.809], [8.087, 7.658, 6.04], [5.133, 6.892, 8.432], [8.111, 5.044, 6.442], [3.501, 2.99, 6.004], [4.367, 2.756, 9.037], [4.866, 2.257, 6.494], [10.016, 2.91, 10.726], [2.849, 6.98, 5.646], [8.001, 4.676, 11.413], [3.508, 9.333, 8.327], [3.264, 0.193, 7.433], [6.653, 6.576, 7.984], [2.259, 8.384, 7.864], [7.497, 7.122, 10.417], [3.262, 5.895, 11.948], [2.762, 6.452, 14.463], [4.206, 10.038, 11.31], [0.204, 7.961, 6.352], [2.892, 4.475, 9.786], [7.542, 2.119, 10.537], [8.733, 1.96, 12.982], [4.603, 8.661, 12.08], [1.375, 1.704, 13.503], [8.663, 4.085, 8.978], [6.801, 0.729, 10.124], [3.503, 9.717, 9.883], [1.74, 4.331, 13.308], [6.846, 5.831, 11.262], [1.697, 2.115, 9.419], [2.17, 3.106, 15.699], [9.102, 10.183, 6.557], [2.8, 1.732, 5.221], [9.939, 0.973, 8.786], [10.278, 8.006, 24.352], [6.992, 10.457, 19.469], [1.404, 0.75, 17.489], [6.777, 2.758, 24.354], [1.509, 5.17, 21.094], [1.53, 4.051, 24.726], [3.278, 1.283, 22.965], [5.129, 7.834, 20.706], [10.276, 9.257, 22.768], [3.278, 2.757, 24.352], [5.168, 1.154, 19.32], [10.23, 8.928, 20.676], [2.739, 9.757, 18.946], [1.333, 6.225, 19.222], [8.528, 1.612, 24.779], [3.278, 6.534, 22.967], [6.779, 6.533, 22.966], [8.526, 9.301, 24.726], [8.528, 5.42, 23.254], [8.514, 7.789, 21.136], [10.278, 6.535, 22.963], [1.526, 1.61, 24.777], [3.368, 3.567, 17.294], [5.05, 2.604, 20.792], [4.829, 10.341, 20.917], [10.383, 3.76, 20.646], [3.278, 8.007, 24.354], [5.027, 1.611, 24.778], [1.494, 10.306, 21.131], [3.288, 6.867, 19.505], [10.277, 1.284, 22.966], [7.126, 7.535, 19.166], [5.614, 0.056, 15.294], [5.028, 6.861, 24.778], [6.615, 1.35, 16.438], [6.777, 9.256, 22.77], [10.277, 4.008, 22.772], [3.207, 9.206, 16.239], [6.794, 8.93, 20.7], [1.496, 1.106, 19.59], [6.779, 8.006, 24.353], [2.68, 5.672, 16.957], [10.262, 2.221, 19.209], [5.023, 4.051, 24.727], [8.524, 4.053, 24.728], [2.016, 4.245, 18.847], [6.778, 1.284, 22.967], [8.683, 10.457, 21.161], [8.53, 6.86, 24.779], [5.028, 0.17, 23.254], [8.526, 5.23, 21.173], [6.926, 2.31, 19.06], [3.277, 4.007, 22.768], [3.313, 3.816, 20.502], [6.732, 3.805, 20.608], [1.526, 0.171, 23.251], [5.084, 5.171, 21.09], [5.027, 5.421, 23.254], [5.027, 9.301, 24.727], [8.526, 0.172, 23.253], [6.777, 4.006, 22.77], [5.334, 10.044, 17.797], [3.241, 8.679, 20.664], [1.526, 9.301, 24.724], [1.606, 2.593, 20.971], [8.466, 0.909, 17.514], [3.278, 9.255, 22.769], [10.278, 2.757, 24.354], [5.264, 6.343, 19.186], [1.527, 5.421, 23.254], [1.526, 6.86, 24.779], [0.131, 9.39, 16.524], [10.154, 10.29, 19.133], [7.134, 5.2, 19.176], [5.013, 2.186, 17.201], [8.216, 0.229, 14.861], [8.544, 1.195, 19.595], [8.007, 9.111, 14.531], [7.239, 8.486, 15.937], [4.58, 4.692, 15.761], [10.218, 0.441, 17.003], [6.852, 8.994, 13.26], [4.536, 4.478, 18.762], [9.875, 7.441, 19.169], [3.837, 6.154, 15.86], [1.379, 7.782, 20.728], [3.263, 2.042, 19.051], [4.967, 7.761, 14.614], [10.208, 3.498, 14.583], [10.228, 1.292, 15.588], [8.517, 6.439, 19.778], [5.258, 8.981, 16.28], [1.943, 9.318, 17.346], [9.969, 5.122, 19.21], [7.476, 2.727, 15.316], [8.522, 2.656, 20.911], [6.272, 6.541, 12.621], [8.967, 2.246, 14.514], [4.912, 7.142, 17.163], [1.554, 7.786, 17.767]]}, "structure_after_r2SCAN": {"cell_angstrom": [10.5, 10.5, 30.0], "elements": "O O Si O O O O O O O Si O O O Si Si O O Si Si O O Si Si O O Si O Si Si O Si Si Si Si Si O Si Si O Si O Si O O O O O Si O O O O O O Si O O O O O O O Si O O Si O O O O O Hf O O Hf O O O O O Hf Hf Hf O Hf O O O O Hf O O O Hf O O Hf Hf O O O O O O O Hf O O O Hf Hf Hf O O O O O O O O Hf O O O Hf Hf Hf O Hf O Hf O O Hf O O O O Hf Hf Hf O O O O O O Ta V O O V O O O V O O O O O V Ta V O O O O V O O", "tags": "0101110100101101000010010111110001110000000001010000111101111101111110002112122122111122222122111122112112122111211221212211211212222112112212211111111111111111111111111111", "positions_angstrom": [[8.918, 8.432, 8.4], [3.114, 0.219, 12.2], [9.775, 1.052, 7.166], [7.672, 9.816, 10.169], [9.704, 8.301, 11.074], [5.518, 0.435, 11.08], [4.837, 8.443, 7.998], [0.904, 6.751, 12.48], [6.283, 1.078, 8.614], [0.777, 1.049, 6.579], [5.589, 7.78, 12.996], [5.702, 6.305, 5.57], [0.66, 0.492, 11.068], [4.418, 6.8, 9.87], [7.134, 6.383, 6.442], [1.515, 0.311, 12.426], [3.78, 4.45, 5.315], [2.109, 9.531, 5.454], [1.842, 8.138, 6.295], [5.511, 2.351, 7.968], [9.408, 8.028, 13.736], [2.535, 3.349, 7.268], [4.111, 5.93, 5.965], [8.532, 3.385, 10.446], [6.579, 3.515, 7.745], [0.949, 9.368, 12.927], [0.298, 1.62, 10.003], [5.59, 4.842, 10.607], [10.505, 8.11, 12.497], [8.46, 8.384, 9.989], [4.159, 5.885, 7.589], [8.142, 3.76, 7.467], [2.794, 3.078, 8.837], [1.224, 3.007, 14.191], [4.007, 5.358, 10.535], [2.1, 5.753, 12.99], [8.94, 2.442, 6.867], [2.239, 0.499, 6.152], [9.228, 8.556, 6.809], [8.087, 7.658, 6.04], [5.133, 6.892, 8.432], [8.111, 5.044, 6.442], [3.501, 2.99, 6.004], [4.367, 2.756, 9.037], [4.866, 2.257, 6.494], [10.045, 2.861, 10.719], [2.849, 6.98, 5.646], [8.025, 4.609, 11.401], [3.508, 9.333, 8.327], [3.264, 0.193, 7.433], [6.653, 6.576, 7.984], [2.259, 8.384, 7.864], [7.508, 7.069, 10.38], [3.349, 5.74, 11.957], [2.666, 6.3, 14.407], [4.224, 9.987, 11.294], [0.204, 7.961, 6.352], [2.876, 4.475, 9.756], [7.566, 2.078, 10.516], [8.749, 1.699, 12.857], [4.624, 8.575, 11.987], [1.317, 1.589, 13.384], [8.663, 4.085, 8.978], [6.802, 0.699, 10.116], [3.496, 9.712, 9.875], [1.64, 4.22, 13.19], [6.872, 5.743, 11.169], [1.72, 2.096, 9.42], [2.096, 2.939, 15.546], [9.102, 10.183, 6.557], [2.8, 1.732, 5.221], [9.939, 0.973, 8.786], [10.236, 7.667, 24.13], [6.935, 10.172, 19.314], [1.38, 0.461, 17.294], [6.736, 2.419, 24.133], [1.481, 4.85, 20.88], [1.489, 3.712, 24.505], [3.236, 0.944, 22.743], [5.09, 7.515, 20.511], [10.234, 8.918, 22.547], [3.236, 2.418, 24.131], [5.108, 0.847, 19.132], [10.197, 8.606, 20.444], [2.7, 9.459, 18.741], [1.305, 5.926, 18.984], [8.486, 1.273, 24.557], [3.236, 6.195, 22.745], [6.737, 6.194, 22.745], [8.484, 8.962, 24.505], [8.486, 5.082, 23.032], [8.478, 7.45, 20.922], [10.237, 6.196, 22.741], [1.485, 1.271, 24.555], [3.331, 3.287, 17.111], [5.017, 2.288, 20.593], [4.766, 10.012, 20.704], [10.364, 3.445, 20.43], [3.236, 7.668, 24.132], [4.986, 1.272, 24.556], [1.441, 9.976, 20.914], [3.251, 6.56, 19.303], [10.235, 0.945, 22.744], [7.085, 7.244, 18.95], [5.604, -0.197, 15.116], [4.987, 6.522, 24.557], [6.576, 1.116, 16.284], [6.735, 8.917, 22.548], [10.235, 3.669, 22.55], [3.196, 8.928, 16.058], [6.753, 8.602, 20.483], [1.468, 0.8, 19.398], [6.737, 7.667, 24.132], [2.654, 5.408, 16.859], [10.236, 1.914, 19.018], [4.982, 3.712, 24.506], [8.482, 3.714, 24.507], [1.965, 3.929, 18.666], [6.736, 0.945, 22.745], [8.668, 10.127, 20.935], [8.488, 6.521, 24.557], [4.986, -0.169, 23.032], [8.473, 4.911, 20.945], [6.872, 1.998, 18.79], [3.236, 3.668, 22.547], [3.268, 3.512, 20.308], [6.677, 3.489, 20.374], [1.485, -0.168, 23.03], [5.047, 4.854, 20.879], [4.986, 5.082, 23.033], [4.985, 8.962, 24.505], [8.484, -0.167, 23.032], [6.736, 3.667, 22.549], [5.318, 9.799, 17.611], [3.197, 8.36, 20.457], [1.484, 8.962, 24.503], [1.577, 2.271, 20.776], [8.449, 0.608, 17.33], [3.236, 8.916, 22.548], [10.236, 2.418, 24.133], [5.227, 6.048, 18.986], [1.485, 5.082, 23.033], [1.485, 6.522, 24.557], [0.119, 9.115, 16.272], [10.12, 9.986, 18.902], [7.092, 4.897, 18.961], [4.944, 1.932, 16.965], [8.213, 0.006, 14.751], [8.507, 0.876, 19.386], [8.026, 8.88, 14.42], [7.226, 8.221, 15.781], [4.524, 4.461, 15.563], [10.198, 0.15, 16.807], [6.895, 8.786, 13.13], [4.508, 4.172, 18.577], [9.816, 7.151, 18.936], [3.784, 5.914, 15.743], [1.333, 7.457, 20.505], [3.222, 1.744, 18.836], [4.928, 7.554, 14.455], [10.121, 3.307, 14.476], [10.226, 1.074, 15.435], [8.483, 6.12, 19.564], [5.234, 8.738, 16.09], [1.907, 9.037, 17.138], [9.933, 4.826, 19.021], [7.428, 2.482, 15.156], [8.464, 2.346, 20.676], [6.237, 6.381, 12.52], [8.93, 2.001, 14.393], [4.888, 6.884, 16.996], [1.509, 7.508, 17.566]]}, "run_times": ["melt and quench of 2 cells with the learned potential PET-MAD, 64 runs (172 atoms): 4,335 to 5,712 s each on 4 vCPUs (AMD EPYC).", "r²SCAN relaxation, 128 runs (172 atoms): 114 to 1,247 s each on 16 vCPUs (AMD EPYC, Intel Xeon).", "HSE06 single point, 4 runs (172 atoms): 740 to 2,369 s each on 16 vCPUs (AMD EPYC, Intel Xeon)."]}